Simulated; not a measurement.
{"property": "core-level binding energies and their shifts (XPS)", "surface": "bare β-Ga₂O₃(010)", "species": "AlMe2(OiPr) (isopropoxodimethylaluminium), after a reaction on the surface. It is split into C4H10AlO (bonded to the surface's Ga and O) and CH3 (bonded to the surface's Ga). Within the adsorbate 1 Al–C bond opened. Within the slab 1 Ga–O bond opened and 1 Ga–O bond formed.", "structure_from": "r²SCAN+rVV10 in our DFT code relaxed it, after a search with a learned potential. That search was for the whole adsorbate and met this product on the way, so other products may lie lower, and the barrier to it wasn't calculated. In that functional it lies at -6.47 eV from the clean slab and the free adsorbate.", "series": ["Core levels of the products of the adsorption of compounds of Al on bare β-Ga₂O₃(010), changing the ligands", "Core levels of the products of the adsorption of AlMe2(OiPr) on bare oxides, changing the oxide", "Core levels of the products of the adsorption of AlMe2(OiPr) on β-Ga₂O₃(010), changing how the surface is ended"], "slab": "The slab was cut from the bulk crystal, with 6 planes, of which the lowest 2 are held. Its back is bare and relaxed. Here its cell has 48 Ga, 73 O, Al, 5 C and 13 H in all, on 1.37 nm², which makes 0.73 of the added species per nm². The clean face is metastable, as a rearranged form of a slab of 120 atoms lies about 1.2 eV lower in r²SCAN+rVV10.", "definition": "A binding energy is the energy that takes one electron out of that atom's core shell, with the other electrons relaxed and the nuclei held, as in the main line of an X-ray photoelectron spectrum (XPS). It counts from the clean face's vacuum level, with the substrate's own lines held where they are on the clean face, as spectra are aligned in practice. A measured spectrum counts from the sample's Fermi level, and so lies several eV lower, so it's the distances between the lines here, the substrate's included, that compare with one. A shift is this line less the other, so that a positive one is a higher binding energy. Its initial-state part is the change in the depth of the shell's Kohn–Sham level without a hole, and its final-state part is the rest, which is negative where the hole is better screened. Satellites, multiplets and vibrations are left out.", "method": "Plane-wave PAW DFT in VASP 6.6.1, in r²SCAN, HSE06 and PBEsol, all on that one structure, with a cutoff of 450 eV, real-space projectors, Gaussian smearing of 0.05 eV, the Γ point, and the Coulomb kernel cut off across the vacuum. The PAW files are Ga_d, O, Al_GW, C and H. Each energy is the difference of two self-consistent total energies, with and without the hole (ΔSCF). The hole is spherical and has no spin, and the rest of the core is frozen. The runs have no spin. The electron leaves the slab. Our own classical correction turns the thin slab, with a hole in every cell, into a thick solid with one hole. It treats the hole as a charge in a layered dielectric (after Komsa and Pasquarello, Phys. Rev. Lett. 110, 095505, 2013), whose permittivity is the slab's own answer to a field in r²SCAN. With a hole the bands' fillings are held, with few or no empty bands, so VASP's warnings of too few bands and of their order are expected. The energy is minimised until a step gains under 3 meV, or for at most 16 steps (twice, if those still gain over 30), in PBEsol from the ground state's orbitals, and then in each other functional from the last one's. That aims at the state which grows out of the ground state, though where the hole pulls an empty level down, electrons can drift into it. Charges are Bader's, from critic2, and count the hole's own. They're only a rough guide to a shift, since a hole makes its atom's basin swell, and the border between two atoms of one element moves easily. So a species' gain of Bader electrons overstates what the hole draws from the slab, most of all where its atom is bonded to the surface. A bond here is a distance within about 0.4 Å of the sum of two covalent radii. For H that is 0.3 Å, so a line's fragment may be named without an H that bridges to the surface.", "scale": "The calculation gives only differences, so each functional is made to match one measured line of each element, which no shift depends on: Al 2p3/2 at 72.7 eV from the Fermi level in aluminium (as given by Preobrajenski et al., 2021), with HSE06 made to match r²SCAN on AlCl3 gas instead; O 1s at 539.9 eV in H2O gas (as given by Ozaki et al., 2016); C 1s at 290.84 eV in CH4 gas (as given by Wang and Chong, 2025); Ga 2p3/2 at 1116.4 eV from the Fermi level in gallium (as given by the X-Ray Data Booklet), with HSE06 made to match r²SCAN on GaMe3 gas instead. ", "known_errors": "Our lab check was on OH, water and small molecules on oxides, half of them on TiO₂. r²SCAN missed 14 measured shifts between two lines of one element in one sample by 0.30 eV on average, or 11% of their mean size (HSE06 by 0.31 eV and PBEsol by 0.29 eV), and by 1.1 at most, and had the right sign in 14 of the 14 of 0.2 eV or more. It missed 4 distances between lines of unlike elements by 0.34 eV on average, or 0.16% (HSE06 by 0.26 eV and PBEsol by 0.53 eV), and by 0.5 at most. That met our own marks. It had no case like this one, with such a species on this sort of substrate, so these values' errors may be larger. The scale of Al and Ga is set in a metallic crystal, and carries over to other materials less well. On such scales r²SCAN's binding energies of gases were off from measurements by -0.1 to +0.1 eV for Sn, -1.2 to -0.3 eV for Ti, -1.1 to -0.3 eV for Cr, +0.3 to +0.4 eV for Fe and +0.2 to +0.9 eV for Co (at most 0.3%), and no other element was tested. A distance between such a line and another element's has that error too, and shifts between like compounds should be surer. On the molecules by which we chose the PAW files, r²SCAN's shifts differed on average from those of all-electron PySCF, whose whole core relaxes, by 0.15 eV for Al (6%; 6 molecules; 0.09 eV in the final-state part alone), 0.03 eV for O (2%; 8 molecules; 0.05 eV in the final-state part alone), 0.05 eV for C (1%; 10 molecules; 0.03 eV in the final-state part alone) and 0.04 eV for Ga (2%; 4 molecules; 0.29 eV in the final-state part alone). In tests on a few insulators and semiconductors, a line moved by 0.03 eV on average and 0.16 at most with the holes twice as far apart, at the same coverage (21 holes, in PBEsol); by 0.03 eV on average and 0.10 at most with a thicker slab (9 holes, in PBEsol); by 0.01 eV on average and 0.08 at most with a finer k-mesh (15 holes, in PBEsol); by 0.03 eV on average and 0.13 at most with a cutoff of 600 eV and exact projectors (9 holes, in r²SCAN). Between our thin slabs of one compound, the distance of the substrate's own lines from each other varies by up to about 0.4 eV (0.7 in SrTiO₃). No shift of a surface species from a free molecule was checked against measurements, and such a one also has the error of the face's vacuum level. The lines are for this coverage, and include the field of the species in the other cells. In three PBEsol tests outside metals, a quarter of the coverage moved a line by 0.14 to 0.37 eV, or 14 to 27% of the species' change to the vacuum level. A line also depends on its structure: bonds 0.02 Å shorter moved one molecule's Hf 4f by 0.22 eV.", "not_calculated": "The lines of 2 further sorts of atom in or beside the species.", "substrate": {"about": "Its own lines are of a hole on one atom near the clean slab's middle, which is only 4 Å under its outermost atoms, moved by their initial-state shifts to the mean of that element's atoms there.", "binding_energy_eV": {"Ga 2p3/2": {"r²SCAN": 1123.11, "HSE06": 1123.21, "PBEsol": 1122.89}, "O 1s": {"r²SCAN": 536.34, "HSE06": 536.29, "PBEsol": 536.42}}, "standard_deviation_of_those_atoms'_levels_in_r²SCAN_eV": {"Ga": 0.11, "O": 0.21}, "electronic_permittivity_in_the_slab's_middle_in_r²SCAN": 3.9, "change_of_the_vacuum_level_from_the_clean_face's_in_r²SCAN_eV": -0.39}, "lines": [{"line": "Al 2p3/2", "atom": "Al1", "which_is": "Al in C4H10AlO, bonded to C and O, and to 3 O of the surface", "atoms_like_it_with_itself": 1, "bond_lengths_ang": {"C": [1.95], "O": [1.99], "surface O": [1.82, 1.82, 2.09]}, "height_over_the_clean_face's_outermost_heavy_atom_ang": 1.3, "binding_energy_eV": {"r²SCAN": 79.08, "HSE06": 79.0, "PBEsol": 78.92}, "shifts": [{"from": "free AlMe2(OiPr)'s Al bonded to O and 2 C", "eV": {"r²SCAN": -0.36, "HSE06": -0.43, "PBEsol": -0.45}, "initial-state_part_in_r²SCAN_eV": 0.84, "final-state_part_in_r²SCAN_eV": -1.2}], "in_r²SCAN": {"bader_charge_without_and_with_the_hole_e": [2.42, 2.72], "species'_gain_of_bader_electrons_with_the_hole": 0.31, "correction_for_the_hole's_images_already_included_eV": 2.43}}, {"line": "O 1s", "atom": "O2", "which_is": "O in C4H10AlO, bonded to C and Al, and to Ga of the surface", "atoms_like_it_with_itself": 1, "bond_lengths_ang": {"C": [1.45], "Al": [1.99], "surface Ga": [1.87]}, "height_over_the_clean_face's_outermost_heavy_atom_ang": 1.6, "binding_energy_eV": {"r²SCAN": 537.35, "HSE06": 537.31, "PBEsol": 537.46}, "shifts": [{"from": "the substrate's own line", "eV": {"r²SCAN": 1.01, "HSE06": 1.02, "PBEsol": 1.04}, "initial-state_part_in_r²SCAN_eV": 0.49, "final-state_part_in_r²SCAN_eV": 0.52}, {"from": "free AlMe2(OiPr)'s O bonded to C and Al", "eV": {"r²SCAN": 0.55, "HSE06": 0.56, "PBEsol": 0.54}, "initial-state_part_in_r²SCAN_eV": 1.95, "final-state_part_in_r²SCAN_eV": -1.4}], "in_r²SCAN": {"bader_charge_without_and_with_the_hole_e": [-1.3, -0.77], "species'_gain_of_bader_electrons_with_the_hole": 0.24, "correction_for_the_hole's_images_already_included_eV": 2.49}}, {"line": "C 1s", "atom": "C3", "which_is": "C in CH3, bonded to 3 H, and to Ga of the surface", "atoms_like_it_with_itself": 1, "bond_lengths_ang": {"H": [1.09, 1.09, 1.09], "surface Ga": [1.94]}, "height_over_the_clean_face's_outermost_heavy_atom_ang": 1.5, "binding_energy_eV": {"r²SCAN": 289.53, "HSE06": 289.54, "PBEsol": 289.57}, "shifts": [{"from": "free AlMe2(OiPr)'s C bonded to 3 H and Al", "eV": {"r²SCAN": -0.05, "HSE06": -0.08, "PBEsol": -0.11}, "initial-state_part_in_r²SCAN_eV": 1.34, "final-state_part_in_r²SCAN_eV": -1.39}], "in_r²SCAN": {"bader_charge_without_and_with_the_hole_e": [-0.39, -1.22], "species'_gain_of_bader_electrons_with_the_hole": 0.38, "correction_for_the_hole's_images_already_included_eV": 2.42}}, {"line": "C 1s", "atom": "C4", "which_is": "C in C4H10AlO, bonded to 3 H and Al", "atoms_like_it_with_itself": 1, "bond_lengths_ang": {"H": [1.09, 1.09, 1.1], "Al": [1.95]}, "height_over_the_clean_face's_outermost_heavy_atom_ang": 2.8, "binding_energy_eV": {"r²SCAN": 288.69, "HSE06": 288.71, "PBEsol": 288.8}, "shifts": [{"from": "free AlMe2(OiPr)'s C bonded to 3 H and Al", "eV": {"r²SCAN": -0.89, "HSE06": -0.91, "PBEsol": -0.88}, "initial-state_part_in_r²SCAN_eV": 0.07, "final-state_part_in_r²SCAN_eV": -0.96}], "in_r²SCAN": {"bader_charge_without_and_with_the_hole_e": [-0.73, -1.36], "species'_gain_of_bader_electrons_with_the_hole": 0.12, "correction_for_the_hole's_images_already_included_eV": 2.64}}, {"line": "C 1s", "atom": "C5", "which_is": "C in C4H10AlO, bonded to H, O and 2 C", "atoms_like_it_with_itself": 1, "bond_lengths_ang": {"H": [1.1], "O": [1.45], "C": [1.51, 1.51]}, "height_over_the_clean_face's_outermost_heavy_atom_ang": 2.8, "binding_energy_eV": {"r²SCAN": 291.91, "HSE06": 291.96, "PBEsol": 291.93}, "shifts": [{"from": "free AlMe2(OiPr)'s C bonded to H, O and 2 C", "eV": {"r²SCAN": 0.02, "HSE06": 0.02, "PBEsol": -0.01}, "initial-state_part_in_r²SCAN_eV": 1.03, "final-state_part_in_r²SCAN_eV": -1.01}], "in_r²SCAN": {"bader_charge_without_and_with_the_hole_e": [0.5, -0.57], "species'_gain_of_bader_electrons_with_the_hole": 0.18, "correction_for_the_hole's_images_already_included_eV": 2.62}}, {"line": "C 1s", "atom": "C6", "which_is": "C in C4H10AlO, bonded to 3 H and C", "atoms_like_it_with_itself": 1, "bond_lengths_ang": {"H": [1.09, 1.09, 1.09], "C": [1.51]}, "height_over_the_clean_face's_outermost_heavy_atom_ang": 3.2, "binding_energy_eV": {"r²SCAN": 289.95, "HSE06": 289.94, "PBEsol": 289.96}, "shifts": [{"from": "free AlMe2(OiPr)'s C bonded to 3 H and C", "eV": {"r²SCAN": -0.35, "HSE06": -0.36, "PBEsol": -0.37}, "initial-state_part_in_r²SCAN_eV": 0.6, "final-state_part_in_r²SCAN_eV": -0.95}], "in_r²SCAN": {"bader_charge_without_and_with_the_hole_e": [0.01, -1.11], "species'_gain_of_bader_electrons_with_the_hole": 0.13, "correction_for_the_hole's_images_already_included_eV": 2.69}}, {"line": "C 1s", "atom": "C7", "which_is": "C in C4H10AlO, bonded to 3 H and C", "atoms_like_it_with_itself": 1, "bond_lengths_ang": {"H": [1.09, 1.09, 1.1], "C": [1.51]}, "height_over_the_clean_face's_outermost_heavy_atom_ang": 2.6, "binding_energy_eV": {"r²SCAN": 290.31, "HSE06": 290.33, "PBEsol": 290.3}, "shifts": [{"from": "free AlMe2(OiPr)'s C bonded to 3 H and C", "eV": {"r²SCAN": 0.02, "HSE06": 0.03, "PBEsol": -0.02}, "initial-state_part_in_r²SCAN_eV": 1.09, "final-state_part_in_r²SCAN_eV": -1.07}], "in_r²SCAN": {"bader_charge_without_and_with_the_hole_e": [-0.04, -1.11], "species'_gain_of_bader_electrons_with_the_hole": 0.15, "correction_for_the_hole's_images_already_included_eV": 2.61}}, {"line": "Ga 2p3/2", "atom": "Ga8", "which_is": "surface Ga bonded to 3 O, and to O of the species", "atoms_like_it_with_itself": 1, "bond_lengths_ang": {"O": [1.84, 1.85, 1.87], "species O": [1.87]}, "height_over_the_clean_face's_outermost_heavy_atom_ang": 0.0, "binding_energy_eV": {"r²SCAN": 1123.5, "HSE06": 1123.62, "PBEsol": 1123.29}, "shifts": [{"from": "the substrate's own line", "eV": {"r²SCAN": 0.39, "HSE06": 0.4, "PBEsol": 0.4}, "initial-state_part_in_r²SCAN_eV": 0.38, "final-state_part_in_r²SCAN_eV": 0.01}], "in_r²SCAN": {"bader_charge_without_and_with_the_hole_e": [1.89, 2.26], "correction_for_the_hole's_images_already_included_eV": 2.29}}, {"line": "O 1s", "atom": "O9", "which_is": "surface O bonded to 2 Ga, and to Al of the species", "atoms_like_it_with_itself": 2, "bond_lengths_ang": {"Ga": [1.84, 1.89], "species Al": [1.82]}, "height_over_the_clean_face's_outermost_heavy_atom_ang": -0.2, "binding_energy_eV": {"r²SCAN": 536.24, "HSE06": 536.19, "PBEsol": 536.34}, "shifts": [{"from": "the substrate's own line", "eV": {"r²SCAN": -0.1, "HSE06": -0.1, "PBEsol": -0.08}, "initial-state_part_in_r²SCAN_eV": -0.37, "final-state_part_in_r²SCAN_eV": 0.27}], "in_r²SCAN": {"bader_charge_without_and_with_the_hole_e": [-1.41, -0.83], "range_of_the_like_atoms'_initial-state_shifts_from_this_one_eV": [0.0, 0.05], "correction_for_the_hole's_images_already_included_eV": 2.27}}, {"line": "Ga 2p3/2", "atom": "Ga10", "which_is": "surface Ga bonded to 3 O, and to C of the species", "atoms_like_it_with_itself": 1, "bond_lengths_ang": {"O": [1.91, 1.92, 1.93], "species C": [1.94]}, "height_over_the_clean_face's_outermost_heavy_atom_ang": 0.3, "binding_energy_eV": {"r²SCAN": 1123.1, "HSE06": 1123.15, "PBEsol": 1122.93}, "shifts": [{"from": "the substrate's own line", "eV": {"r²SCAN": -0.01, "HSE06": -0.07, "PBEsol": 0.04}, "initial-state_part_in_r²SCAN_eV": 0.06, "final-state_part_in_r²SCAN_eV": -0.07}], "in_r²SCAN": {"bader_charge_without_and_with_the_hole_e": [1.67, 2.02], "correction_for_the_hole's_images_already_included_eV": 2.31}}, {"line": "O 1s", "atom": "O11", "which_is": "surface O bonded to 3 Ga, and to Al of the species", "atoms_like_it_with_itself": 1, "bond_lengths_ang": {"Ga": [1.84, 1.92, 2.25], "species Al": [2.09]}, "height_over_the_clean_face's_outermost_heavy_atom_ang": 0.1, "binding_energy_eV": {"r²SCAN": 536.41, "HSE06": 536.35, "PBEsol": 536.53}, "shifts": [{"from": "the substrate's own line", "eV": {"r²SCAN": 0.06, "HSE06": 0.06, "PBEsol": 0.1}, "initial-state_part_in_r²SCAN_eV": 0.13, "final-state_part_in_r²SCAN_eV": -0.07}], "in_r²SCAN": {"bader_charge_without_and_with_the_hole_e": [-1.36, -0.83], "correction_for_the_hole's_images_already_included_eV": 2.27}}], "agreement_of_the_functionals": {"shifts_whose_sign_they_agree_on": 6, "shifts_whose_sign_they_disagree_on": 0, "other_shifts_within_0.1_eV_of_zero_in_one_or_more": 6, "their_mean_span": "0.04 eV, or 14% of the shifts' mean size"}, "clean_face's_top_atoms'_binding_energies_in_r²SCAN_eV": ["O bonded to 2 Ga, 0.0 Å deep: 535.48", "Ga bonded to 3 O, 0.4 Å deep: 1123.61", "O bonded to 3 Ga, 0.0 Å deep: 536.66", "Ga bonded to 4 O, 0.4 Å deep: 1123.31", "Ga bonded to 6 O, 1.5 Å deep: 1123.10", "O bonded to 4 Ga, 1.7 Å deep: 536.50", "Ga bonded to 4 O, 1.5 Å deep: 1122.93", "O bonded to 3 Ga, 1.7 Å deep: 536.18"], "structure": {"about": "In Å, with z along the outward normal. The atoms with lines are numbered, and the rest of the species and the slab's nearest atoms follow.", "cell_ang": [[11.595, 0.0, 0.0], [-2.913, 11.854, 0.0], [0.0, 0.0, 22.0]], "atoms": ["Al1 0.00 0.00 0.00", "O2 1.74 0.91 0.34", "C3 7.39 0.59 0.23", "C4 -0.24 -1.17 1.54", "C5 2.28 1.48 1.55", "C6 1.51 2.73 1.90", "C7 3.76 1.74 1.35", "Ga8 2.53 0.48 -1.30", "O9 0.96 -0.46 -1.48", "Ga10 8.92 0.80 -0.94", "O11 -1.56 -0.74 -1.19", "H 6.53 0.13 -0.27", "H 7.09 1.58 0.58", "H 7.64 -0.03 1.09", "H 0.02 -2.21 1.27", "H -1.29 -1.20 1.87", "H 0.36 -0.91 2.41", "H 1.88 3.15 2.84", "H 0.44 2.51 2.02", "H 1.61 3.47 1.11", "H 2.15 0.72 2.33", "H 4.29 0.83 1.06", "H 3.88 2.51 0.59", "H 4.21 2.11 2.27", "O -1.03 1.49 -0.20", "Ga -1.80 -2.50 -1.68", "O 2.63 1.62 -2.76", "O 4.10 -0.52 -1.36", "Ga -0.22 -0.28 -2.94", "O 8.50 1.57 -2.64", "O 3.87 3.98 -1.26", "O 1.13 3.67 -1.28", "O -0.42 -2.26 -3.02", "O 7.06 3.70 -1.27", "O -3.15 -2.26 -2.97", "Ga 5.45 3.23 -1.67", "O -0.38 1.66 -2.89", "Ga 5.32 -0.15 -2.93", "O 0.99 -0.29 -4.42", "O 2.66 -2.30 -3.03", "Ga -0.41 2.80 -1.34", "Ga 2.52 0.70 -4.39", "Ga 1.12 -3.32 -2.78", "O -1.67 -0.40 -4.38", "O 5.36 1.75 -2.79", "Ga 3.98 -2.40 -1.69", "O -1.86 3.95 -1.38", "Ga 8.27 3.53 -2.68"]}, "run_times": ["the ground state of a slab in VASP, in PBEsol and then r²SCAN and then HSE06, with its answer to a field (140 atoms): 2,926 s on 16 vCPUs (AMD EPYC).", "a core hole of a slab in VASP, in PBEsol and then r²SCAN and then HSE06, 11 runs (140 atoms): 1,333 to 3,064 s each on 16 vCPUs (AMD EPYC, Intel Xeon)."]}